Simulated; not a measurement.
{"formula": "CaYIn", "space_group": "P6_3/mmc", "property": "plasma frequency and Fermi velocity", "method": {"name": "r²SCAN", "program": "The DFT code and BoltzTraP2 26.3.1", "known_error": "In our tests on 28 metals, its plasma frequencies missed the measured ones by 13% in the median and were mostly too high, most of all in the magnets Fe and FeSn, at 1.7 and 2.6 times the measured."}, "notes": ["BoltzTraP2 interpolated the bands from 264 irreducible k-points. The sums over the Fermi surface are at 300 K, without spin–orbit coupling. The plasma frequency is Drude's, unscreened. All electrons are taken to have one mean free path λ, which isn't calculated. Correlations that make electrons heavier are left out."], "structure": {"cell": {"a": 5.407, "c": 6.909}, "sites": [["Ca", "2a", 0, 0, 0], ["Y", "2c", "1/3", "2/3", 0.25], ["In", "2d", "1/3", "2/3", 0.75]], "relaxed_in": "r²SCAN", "starting_structure": "a calculated one from the Open Quantum Materials Database"}, "values": {"plasma_frequency_eV": 1.7, "rms_fermi_velocity_1e5_m_per_s": 4.74, "resistivity_times_mean_free_path_1e-16_ohm_m2": 84.5, "lowest_plasma_frequency_eV": 1.52, "highest_plasma_frequency_eV": 2.0, "resistivity_times_mean_free_path_along_best_axis_1e-16_ohm_m2": 67.3, "resistivity_times_mean_free_path_along_worst_axis_1e-16_ohm_m2": 96.8}, "ground_state": {"method": "r²SCAN", "program": "dft", "energy_above_hull_meV_per_atom": 0, "magnetic_order": "none"}, "notes_on_the_results": {"notes": ["The plasma frequency is 1.52 eV in the ab plane and 2.00 along c, with a root mean square of 1.70. On their own k-mesh, these sums have 0.14 states per eV and atom at the Fermi level.", "The resistivity times λ is 96.8 × 10⁻¹⁶ Ω m² in the ab plane and 67.3 along c, with a harmonic mean of 84.5."]}, "run_times": {"this_property": ["r²SCAN single point with band energies, 2 runs (6 atoms, 384 k-points): 14 s (bands at 48 k-points) and 19 s (bands at 114 k-points) on 4 vCPUs (AMD EPYC).", "r²SCAN single point with band energies, 3 runs (6 atoms, 384 k-points): from 8 s (bands at 264 k-points) to 17 s (bands at 320 k-points) on 16 vCPUs (AMD EPYC), summing to 39 s.", "BoltzTraP2, band interpolation and Boltzmann transport, 3 runs (6 atoms, 4 bands): from 3 s (48 irreducible k-points) to 4 s (264 irreducible k-points) on 4 vCPUs (AMD EPYC), summing to 10 s.", "Together these used 13 vCPU-minutes."]}}